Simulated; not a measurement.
{"material": "SrZrO₃/Ba₀.₅Sr₀.₅Zr₀.₂₅Hf₀.₇₅O₃ on SrZrO₃(001)", "family": "junctions of perovskite oxides", "design": {"substrate": "SrZrO3", "face": "001", "first": "SrZrO3", "second": "Ba0.5Sr0.5Zr0.25Hf0.75O3"}, "junction": "SrZrO₃/Ba₀.₅Sr₀.₅Zr₀.₂₅Hf₀.₇₅O₃ on SrZrO₃(001)", "structure": "perovskite", "substrate": "SrZrO₃", "face": "(001)", "method": {"program": "dft", "version": "0.2.0 for most permittivities and relaxations of superlattices", "settings": "PAW at 520 eV. Each layer is relaxed in r²SCAN as a strained bulk crystal. Its band edges are those of a dielectric-dependent hybrid, which is PBE0 with its share of exact exchange set once to the inverse of the layer's electronic permittivity in r²SCAN. r²SCAN adds the shifts from a finer k-mesh and from spin–orbit coupling. The potentials at the atoms of an r²SCAN superlattice line up the two layers, whose middles are held while the interfaces relax, and the barriers are the mean of its two interfaces'."}, "check_against_measurements": {"summary": "The barrier for holes was compared with five measured junctions (Schafranek et al., 2011; Treske et al., 2015; Baniecki et al., 2017; Kim et al., 2019; Hoffmann et al., 2026), which are too few for a verdict. Two of the five are photoemission values that their authors think 0.3 and 0.4 eV too small, and two more junctions were left out since laboratories disagree. Its mean error was 0.58 eV in a value, more than the measured values' mean size of 0.34 eV, and 0.43 eV in a change between two junctions, which beats predicting no change (0.73 eV) only through one of the five. Two barriers calculated as 1.1 eV were measured as 0.16 and 0.30 eV, and one calculated as −0.54 eV as 0.15 eV. HSE06, which hadn't been chosen beforehand, did better on the same five, with 0.37 eV in a value and 0.16 eV in a change. The barrier for electrons did worse than predicting no change, with a mean error of 1.2 eV on six junctions, whose values were derived from valence offsets and gaps, or from tunnelling fits that their authors call underestimates (Kim et al., 2017 and 2019; Cho et al., 2021). Alloys and the gaps are unchecked.", "properties": {"barrier for holes": {"bar": "missed, with too few cases, an error in a change of 0.43 eV, against a bar of 0.35 and 0.73 for predicting no change, and an error in a value of 0.58 eV, against a bar of 0.17", "least_change_taken_as_resolved": "0.75 eV"}}, "failed": {"barrier for electrons": "an error in a change of 0.83 eV, against a bar of 0.13 and 0.27 for predicting no change"}}, "warnings": "An alloy is one small ordered cell, the interfaces are undoped, and the atoms don't vibrate. Whether a layer could be grown, or would relax its strain, separate or take another structure, is untested. Each bulk layer keeps a centre of inversion, so a ferroelectric is calculated unpolarised. The superlattice's free planes can polarise. In five junctions with a titanate, barring their moves in the plane changed the r²SCAN line-up by up to 0.05 eV. Relaxed in the DFT code's r²SCAN, eleven alloys' lattice constants lay from 0.1% below to 0.8% above the interpolated ones, so an alloy's strains can be out by that much. Two B cations in equal amounts are in rock-salt order, whose gap may be far from a random alloy's. The layers share an AO plane at one interface and a BO₂ plane at the other, and the barriers are the mean of the two. Those planes leave no charge even where the cations' valences differ, so any electron gas is left out.", "definitions": "The barrier for electrons is the second layer's conduction edge less the first's, and that for holes is the first's valence edge less the second's. Of the four methods, the last is the result, and the only one that the check against measurements speaks of. The substrate only sets the lattice in the plane. Strain is positive under tension, against a lattice that in an alloy is interpolated linearly between calculated ones.", "barriers_from_the_first_layer_into_the_second_eV": {"r²SCAN": {"electrons": 0.018, "holes": -0.03}, "HSE06": {"electrons": 0.011, "holes": -0.042}, "dielectric-dependent hybrid": {"electrons": 0.008, "holes": -0.052}, "that hybrid with spin–orbit coupling": {"electrons": -0.018, "holes": -0.05}}, "calculated_alignment": "between straddling and staggered, as one barrier is under 0.1 eV", "layers": [{"material": "SrZrO₃", "is_an_ordered_model_of_an_alloy": false, "strains_along_the_cell_vectors_in_the_plane_percent": [0.0, 0.0], "principal_strains_in_the_plane_percent": [0.0, 0.0], "strain_along_the_growth_percent": -0.1, "mean_bonds_A": {"Zr–O": 2.1}, "mean_B_O_B_angles_degrees": {"in the plane": 156.2, "across the plane": 155.5}, "electronic_permittivity_r2scan": 4.25, "share_of_exact_exchange": 0.236, "orbitals_of_the_edges_r2scan": {"valence": {"O 2p": 0.979, "Sr 5s": 0.009}, "conduction": {"O 2p": 0.024, "Zr 4d": 0.976}}, "gap_eV": {"r²SCAN": 4.283, "HSE06": 5.302, "dielectric-dependent hybrid": 5.932, "that hybrid with spin–orbit coupling": 5.925}, "structure_before_relaxing_A": {"symbols": ["O", "O", "O", "O", "O", "O", "O", "O", "O", "O", "O", "O", "Zr", "Zr", "Zr", "Zr", "Sr", "Sr", "Sr", "Sr"], "cell": [[5.812, 0.0, 0.0], [0.0, 5.812, 0.0], [0.0, 0.0, 8.22]], "positions": [[1.3077, 1.5983, -0.205485], [4.2137, 1.3077, 0.205485], [1.5983, 4.5043, -0.205485], [4.5043, 4.2137, 0.205485], [0.290621, 0.0, 2.055], [2.615379, 2.906, 2.055], [1.3077, 1.5983, 4.315485], [4.2137, 1.3077, 3.904515], [1.5983, 4.5043, 4.315485], [4.5043, 4.2137, 3.904515], [-0.290621, 0.0, 6.165], [3.196621, 2.906, 6.165], [0.0, 0.0, 0.0], [2.906, 2.906, 0.0], [0.0, 0.0, 4.11], [2.906, 2.906, 4.11], [2.906, 0.0, 2.055], [0.0, 2.906, 2.055], [2.906, 0.0, 6.165], [0.0, 2.906, 6.165]]}, "structure_after_relaxing_A": {"symbols": ["O", "O", "O", "O", "O", "O", "O", "O", "O", "O", "O", "O", "Zr", "Zr", "Zr", "Zr", "Sr", "Sr", "Sr", "Sr"], "cell": [[5.812, 0.0, 0.0], [0.0, 5.812, 0.0], [0.0, 0.0, 8.211578]], "positions": [[1.249176, 1.657868, 7.889033], [4.155176, 1.248132, 0.322545], [1.656824, 4.563868, 7.889033], [4.562824, 4.154132, 0.322545], [0.433001, 0.10454, 2.052894], [2.472999, 3.01054, 2.052894], [1.249176, 1.657868, 4.428333], [4.155176, 1.248132, 3.783244], [1.656824, 4.563868, 4.428333], [4.562824, 4.154132, 3.783244], [5.378999, -0.10454, 6.158683], [3.339001, 2.80146, 6.158683], [0.0, 0.0, 0.0], [2.906, 2.906, 0.0], [0.0, 0.0, 4.105789], [2.906, 2.906, 4.105789], [2.941757, -0.168638, 2.052894], [-0.035757, 2.737362, 2.052894], [2.870243, 0.168638, 6.158683], [0.035757, 3.074638, 6.158683]]}}, {"material": "Ba₀.₅Sr₀.₅Zr₀.₂₅Hf₀.₇₅O₃", "is_an_ordered_model_of_an_alloy": true, "strains_along_the_cell_vectors_in_the_plane_percent": [-0.7, -0.7], "principal_strains_in_the_plane_percent": [-0.7, -0.7], "strain_along_the_growth_percent": 0.55, "mean_bonds_A": {"Zr–O": 2.093, "Hf–O": 2.079}, "mean_B_O_B_angles_degrees": {"in the plane": 165.2, "across the plane": 164.7}, "electronic_permittivity_r2scan": 4.26, "share_of_exact_exchange": 0.235, "orbitals_of_the_edges_r2scan": {"valence": {"O 2p": 0.997}, "conduction": {"O 2p": 0.02, "Zr 4d": 0.331, "Hf 5d": 0.648}}, "gap_eV": {"r²SCAN": 4.271, "HSE06": 5.271, "dielectric-dependent hybrid": 5.887, "that hybrid with spin–orbit coupling": 5.857}, "structure_before_relaxing_A": {"symbols": ["O", "O", "O", "O", "O", "O", "O", "O", "O", "O", "O", "O", "Zr", "Hf", "Hf", "Hf", "Ba", "Sr", "Ba", "Sr"], "cell": [[5.812, 0.0, 0.0], [0.0, 5.812, 0.0], [0.0, 0.0, 8.311984]], "positions": [[1.3077, 1.5983, -0.207809], [4.2137, 1.3077, 0.207809], [1.5983, 4.5043, -0.207809], [4.5043, 4.2137, 0.207809], [0.290586, 0.0, 2.077996], [2.615414, 2.906, 2.077996], [1.3077, 1.5983, 4.363802], [4.2137, 1.3077, 3.948183], [1.5983, 4.5043, 4.363802], [4.5043, 4.2137, 3.948183], [-0.290586, 0.0, 6.233988], [3.196586, 2.906, 6.233988], [0.0, 0.0, 0.0], [2.906, 2.906, 0.0], [0.0, 0.0, 4.155992], [2.906, 2.906, 4.155992], [2.906, 0.0, 2.077996], [0.0, 2.906, 2.077996], [2.906, 0.0, 6.233988], [0.0, 2.906, 6.233988]]}, "structure_after_relaxing_A": {"symbols": ["O", "O", "O", "O", "O", "O", "O", "O", "O", "O", "O", "O", "Zr", "Hf", "Hf", "Hf", "Ba", "Sr", "Ba", "Sr"], "cell": [[5.812, 0.0, 0.0], [0.0, 5.812, 0.0], [0.004485, -0.003566, 8.322385]], "positions": [[1.279628, 1.638966, 8.045729], [4.199504, 1.303241, -0.008409], [1.616981, 4.505193, 8.330794], [4.536857, 4.169468, 0.276657], [0.150683, 0.239983, 2.089704], [2.680387, 2.747413, 2.081138], [1.323023, 1.583965, 4.434729], [4.262883, 1.353429, 4.170109], [1.553601, 4.455005, 4.152276], [4.493462, 4.224468, 3.887656], [5.665801, -0.24355, 6.232682], [3.136098, 3.061021, 6.241248], [-0.0, -0.0, -0.0], [2.906, 2.906, -0.0], [0.002242, -0.001783, 4.161193], [2.908242, 2.904217, 4.161193], [2.943985, -0.036125, 2.087216], [0.048295, 2.863345, 2.094391], [2.872499, 0.032559, 6.235169], [-0.04381, 2.945089, 6.227994]]}}], "superlattice": {"thicknesses_A": {"Ba₀.₅Sr₀.₅Zr₀.₂₅Hf₀.₇₅O₃": 22.9, "SrZrO₃": 26.7}, "atoms_held": [1, 3, 6, 8, 11, 14, 17, 20, 23, 26, 29, 31, 34, 36, 39, 42, 45, 48, 51, 53, 56, 59, 63, 66, 70, 73, 76, 79, 82, 85, 89, 92, 95, 98, 102, 105, 108, 111, 115, 118], "structure_before_relaxing_A": {"symbols": ["O", "O", "O", "O", "O", "O", "O", "O", "O", "O", "O", "O", "O", "O", "O", "O", "O", "O", "O", "O", "O", "O", "O", "O", "O", "O", "O", "O", "O", "O", "O", "O", "O", "Zr", "Zr", "Zr", "Hf", "Hf", "Hf", "Hf", "Hf", "Hf", "Hf", "Hf", "Ba", "Ba", "Ba", "Sr", "Sr", "Sr", "Ba", "Ba", "Sr", "Sr", "Sr", "O", "O", "O", "O", "O", "O", "O", "O", "O", "O", "O", "O", "O", "O", "O", "O", "O", "O", "O", "O", "O", "O", "O", "O", "O", "O", "O", "O", "O", "O", "O", "O", "O", "O", "O", "O", "O", "O", "O", "Zr", "Zr", "Zr", "Zr", "Zr", "Zr", "Zr", "Zr", "Zr", "Zr", "Zr", "Zr", "Zr", "Sr", "Sr", "Sr", "Sr", "Sr", "Sr", "Sr", "Sr", "Sr", "Sr", "Sr", "Sr", "Sr"], "cell": [[5.812, 0.0, 0.0], [0.0, 5.812, 0.0], [0.012334, -0.009807, 49.574187]], "positions": [[1.287477, 1.632726, 49.297531], [1.279628, 1.638966, 8.045729], [1.284113, 1.6354, 16.368114], [4.203989, 1.299675, 8.313976], [4.208474, 1.296109, 16.636361], [1.612496, 4.508759, 0.008409], [1.616981, 4.505193, 8.330794], [1.621466, 4.501627, 16.653179], [4.541342, 4.165902, 8.599042], [4.545827, 4.162336, 16.921427], [0.150683, 0.239983, 2.089704], [0.155168, 0.236417, 10.412089], [0.159653, 0.232851, 18.734474], [2.680387, 2.747413, 2.081138], [2.684872, 2.743847, 10.403523], [2.689357, 2.740281, 18.725908], [1.323023, 1.583965, 4.434729], [1.327508, 1.580399, 12.757114], [1.331993, 1.576833, 21.079499], [4.262883, 1.353429, 4.170109], [4.267368, 1.349863, 12.492494], [4.271853, 1.346297, 20.814879], [1.553601, 4.455005, 4.152276], [1.558086, 4.451439, 12.474661], [1.562571, 4.447873, 20.797046], [4.493462, 4.224468, 3.887656], [4.497947, 4.220902, 12.210041], [4.502432, 4.217336, 20.532426], [5.665801, 5.56845, 6.232682], [5.670286, 5.564884, 14.555067], [3.136098, 3.061021, 6.241248], [3.140583, 3.057455, 14.563633], [3.145068, 3.053889, 22.886018], [0.0, 0.0, -0.0], [0.004485, 5.808434, 8.322385], [0.00897, 5.804868, 16.64477], [2.910485, 2.902434, 8.322385], [2.91497, 2.898868, 16.64477], [0.002242, 5.810217, 4.161193], [0.006727, 5.806651, 12.483578], [0.011212, 5.803085, 20.805963], [2.908242, 2.904217, 4.161193], [2.912727, 2.900651, 12.483578], [2.917212, 2.897085, 20.805963], [2.943985, 5.775875, 2.087216], [2.94847, 5.772309, 10.409601], [2.952955, 5.768743, 18.731986], [0.048295, 2.863345, 2.094391], [0.05278, 2.859779, 10.416776], [0.057265, 2.856213, 18.739161], [2.872499, 0.032559, 6.235169], [2.876984, 0.028993, 14.557554], [5.76819, 2.945089, 6.227994], [5.772675, 2.941523, 14.550379], [5.77716, 2.937957, 22.872764], [1.26151, 1.648061, 24.616909], [1.26151, 1.648061, 32.828487], [1.26151, 1.648061, 41.040065], [4.16751, 1.238325, 25.261999], [4.16751, 1.238326, 33.473577], [4.16751, 1.238325, 41.685155], [4.155176, 1.248132, 0.322545], [1.669158, 4.554062, 24.616909], [1.669158, 4.554062, 32.828487], [1.669158, 4.554062, 41.040065], [4.575158, 4.144326, 25.261999], [4.575158, 4.144326, 33.473577], [4.575158, 4.144326, 41.685155], [4.562824, 4.154132, 0.322545], [0.445335, 0.094734, 26.992348], [0.445335, 0.094734, 35.203926], [0.445335, 0.094734, 43.415504], [2.485333, 3.000733, 26.992348], [2.485333, 3.000734, 35.203926], [2.485333, 3.000733, 43.415504], [1.26151, 1.648061, 29.367787], [1.26151, 1.648061, 37.579365], [1.26151, 1.648061, 45.790943], [4.16751, 1.238325, 28.722698], [4.16751, 1.238326, 36.934276], [4.16751, 1.238325, 45.145854], [1.669158, 4.554062, 29.367787], [1.669158, 4.554062, 37.579365], [1.669158, 4.554062, 45.790943], [4.575158, 4.144326, 28.722698], [4.575158, 4.144326, 36.934276], [4.575158, 4.144326, 45.145854], [5.391333, 5.697654, 22.886559], [5.391333, 5.697654, 31.098137], [5.391333, 5.697654, 39.309715], [5.391333, 5.697654, 47.521293], [3.351335, 2.791654, 31.098137], [3.351335, 2.791654, 39.309715], [3.351335, 2.791654, 47.521293], [0.012334, 5.802194, 24.939454], [0.012334, 5.802194, 33.151032], [0.012334, 5.802194, 41.36261], [2.918334, 2.896194, 24.939454], [2.918334, 2.896194, 33.151032], [2.918334, 2.896194, 41.36261], [2.906, 2.906, 0.0], [0.012334, 5.802194, 29.045243], [0.012334, 5.802194, 37.256821], [0.012334, 5.802194, 45.468399], [2.918334, 2.896194, 29.045243], [2.918334, 2.896194, 37.256821], [2.918334, 2.896194, 45.468399], [2.954091, 5.633556, 26.992348], [2.954091, 5.633556, 35.203926], [2.954091, 5.633556, 43.415504], [5.788577, 2.727556, 26.992348], [5.788577, 2.727556, 35.203926], [5.788577, 2.727555, 43.415504], [2.882577, 0.158832, 22.886559], [2.882577, 0.158832, 31.098137], [2.882577, 0.158832, 39.309715], [2.882577, 0.158832, 47.521293], [0.048091, 3.064832, 31.098137], [0.048091, 3.064832, 39.309715], [0.048091, 3.064832, 47.521293]]}, "structure_after_relaxing_A": {"symbols": ["O", "O", "O", "O", "O", "O", "O", "O", "O", "O", "O", "O", "O", "O", "O", "O", "O", "O", "O", "O", "O", "O", "O", "O", "O", "O", "O", "O", "O", "O", "O", "O", "O", "Zr", "Zr", "Zr", "Hf", "Hf", "Hf", "Hf", "Hf", "Hf", "Hf", "Hf", "Ba", "Ba", "Ba", "Sr", "Sr", "Sr", "Ba", "Ba", "Sr", "Sr", "Sr", "O", "O", "O", "O", "O", "O", "O", "O", "O", "O", "O", "O", "O", "O", "O", "O", "O", "O", "O", "O", "O", "O", "O", "O", "O", "O", "O", "O", "O", "O", "O", "O", "O", "O", "O", "O", "O", "O", "O", "Zr", "Zr", "Zr", "Zr", "Zr", "Zr", "Zr", "Zr", "Zr", "Zr", "Zr", "Zr", "Zr", "Sr", "Sr", "Sr", "Sr", "Sr", "Sr", "Sr", "Sr", "Sr", "Sr", "Sr", "Sr", "Sr"], "cell": [[5.812, 0.0, 0.0], [0.0, 5.812, 0.0], [0.012334, -0.009807, 49.574187]], "positions": [[1.291031, 1.63068, 49.281436], [1.279628, 1.638966, 8.045729], [1.282426, 1.627192, 16.372422], [4.203989, 1.299675, 8.313976], [4.218623, 1.309065, 16.702345], [1.672766, 4.565267, -0.254115], [1.616981, 4.505193, 8.330794], [1.617104, 4.499678, 16.598889], [4.541342, 4.165902, 8.599042], [4.533226, 4.163979, 16.918176], [0.222951, 0.163104, 2.091356], [0.155168, 0.236417, 10.412089], [0.225357, 0.164446, 18.743986], [2.594525, 2.82959, 2.089268], [2.684872, 2.743847, 10.403523], [2.615161, 2.822781, 18.735971], [1.324577, 1.562653, 4.439199], [1.327508, 1.580399, 12.757114], [1.339098, 1.591813, 21.104623], [4.270581, 1.361416, 4.089851], [4.267368, 1.349863, 12.492494], [4.245481, 1.312391, 20.677322], [1.529645, 4.431843, 4.238658], [1.558086, 4.451439, 12.474661], [1.634701, 4.51471, 21.046194], [4.470526, 4.226903, 3.898083], [4.497947, 4.220902, 12.210041], [4.569024, 4.172583, 20.511751], [5.636528, 5.587913, 6.235733], [5.670286, 5.564884, 14.555067], [3.153101, 3.033298, 6.242793], [3.140583, 3.057455, 14.563633], [3.304469, 2.876415, 22.862121], [-0.00037, 0.008526, -0.011657], [0.004485, 5.808434, 8.322385], [0.011579, 5.789175, 16.651129], [2.910485, 2.902434, 8.322385], [2.900112, 2.900384, 16.649877], [-0.001305, 5.79266, 4.161806], [0.006727, 5.806651, 12.483578], [0.015515, 5.816655, 20.828092], [2.891885, 2.900766, 4.166351], [2.912727, 2.900651, 12.483578], [2.943473, 2.908793, 20.818823], [2.931361, 5.75802, 2.087758], [2.94847, 5.772309, 10.409601], [2.950356, 5.752501, 18.744995], [0.008102, 2.808081, 2.142161], [0.05278, 2.859779, 10.416776], [0.018136, 2.805806, 18.710274], [2.87496, 0.033162, 6.236501], [2.876984, 0.028993, 14.557554], [5.773632, 2.949513, 6.233023], [5.772675, 2.941523, 14.550379], [5.847082, 3.032076, 22.828095], [1.24613, 1.668911, 24.595579], [1.26151, 1.648061, 32.828487], [1.261755, 1.647548, 41.034326], [4.153487, 1.231722, 25.198621], [4.16751, 1.238326, 33.473577], [4.166589, 1.236458, 41.683095], [4.171285, 1.251096, 0.136715], [1.691386, 4.584533, 24.632938], [1.669158, 4.554062, 32.828487], [1.669467, 4.553834, 41.041989], [4.584873, 4.141381, 25.246309], [4.575158, 4.144326, 33.473577], [4.576588, 4.14293, 41.684566], [4.612445, 4.118269, 0.321612], [0.435316, 0.110869, 26.978041], [0.445335, 0.094734, 35.203926], [0.443355, 0.105584, 43.412262], [2.492809, 2.995862, 26.978741], [2.485333, 3.000734, 35.203926], [2.486018, 2.989832, 43.411419], [1.2592, 1.653053, 29.359106], [1.26151, 1.648061, 37.579365], [1.255852, 1.652958, 45.797369], [4.163328, 1.236878, 28.715687], [4.16751, 1.238326, 36.934276], [4.161337, 1.229042, 45.177145], [1.671625, 4.559279, 29.350431], [1.669158, 4.554062, 37.579365], [1.685485, 4.568218, 45.760086], [4.579113, 4.143696, 28.714089], [4.575158, 4.144326, 36.934276], [4.581869, 4.138301, 45.132318], [5.437774, 5.672944, 22.861413], [5.394808, 5.699308, 31.09278], [5.391333, 5.697654, 39.309715], [5.42428, 5.65132, 47.517094], [3.348242, 2.7952, 31.092885], [3.351335, 2.791654, 39.309715], [3.324086, 2.852959, 47.514848], [0.021601, 5.796598, 24.922243], [0.012334, 5.802194, 33.151032], [0.012385, 5.802545, 41.36044], [2.91359, 2.900034, 24.921676], [2.918334, 2.896194, 33.151032], [2.919085, 2.895364, 41.360686], [2.932896, 2.917868, -0.004994], [0.011759, 5.80567, 29.036611], [0.012334, 5.802194, 37.256821], [0.01867, 5.793314, 45.462811], [2.919992, 2.897718, 29.036069], [2.918334, 2.896194, 37.256821], [2.914358, 2.899161, 45.463381], [2.954412, 5.635302, 26.97034], [2.954091, 5.633556, 35.203926], [2.954321, 5.634242, 43.419144], [5.792229, 2.729764, 26.976442], [5.788577, 2.727556, 35.203926], [5.790877, 2.724914, 43.413345], [2.901399, 0.141256, 22.860816], [2.882056, 0.158601, 31.091004], [2.882577, 0.158832, 39.309715], [2.8992, 0.157513, 47.516304], [0.04827, 3.065584, 31.092516], [0.048091, 3.064832, 39.309715], [0.038807, 3.043261, 47.545487]]}}, "run_times": ["r²SCAN relaxation of a strained layer in the DFT code, 4 runs (20 atoms): 45 to 67 s each on 16 vCPUs (AMD EPYC).", "r²SCAN bands and permittivity of a strained layer in the DFT code, 2 runs (20 atoms): 98 to 584 s each on 16 vCPUs (Intel Xeon).", "r²SCAN, HSE06, dielectric-dependent hybrid and spin–orbit levels of a strained layer in the DFT code, 2 runs (20 atoms): 235 to 448 s each on 16 vCPUs (Intel Xeon).", "r²SCAN relaxation of the superlattice (120 atoms): 293 s on 16 vCPUs (Intel Xeon)."]}